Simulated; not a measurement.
{"formula": "ScCrC2", "space_group": "P6_3/mmc", "property": "relaxed structure and formation energy", "method": {"name": "r²SCAN", "program": "dft", "known_error": "On magnetic metals in our tests, it missed measured formation enthalpies by 0.08 eV per atom and volumes by 2% on average. Its competing phases and elements may have used one too. Put on one zero, their energies agreed within 0.13 meV per atom in nine of ten, but about one magnetic run in fifty ended in another state."}, "notes": ["A learned potential took the relaxation's first steps, and DFT finished it. No distortion of lower symmetry was looked for, except any that an order of spins or orbitals brings, so the crystal may be unstable against one.", "The hull is built from a list of measured and predicted phases of these elements, in the same method. Most of those were relaxed by a learned potential and then loosely by DFT, which in a few left the potential's cell as it was.", "In our tests the cohesive energies of 22 transition metals missed by 0.4 eV per atom on average, and a compound carries its elements' errors in proportion.", "The states at the Fermi level are averaged over about 0.1 eV.", "r²SCAN puts the magnetic metals Cr, Fe and Co too low in energy beside many of their compounds, so one that has been made can seem unstable, most of all where that element is among its competing phases. In our tests, the formation energies of CoSb, Co₂P, Zr₂Co, HfCo₂, FeGe, FeSi and Cr₃Si lay about 0.1 to 0.2 eV per atom above measured ones, but those of Pt's alloys with Cr or Fe (CrPt₃, FePt, FePt₃ and Fe₃Pt) lay about as far below.", "r²SCAN can give a metal moments that are too large, or that the real one lacks, and can choose the wrong order."], "values": {"formation_energy_eV_per_atom": -0.386, "energy_above_hull_meV_per_atom": 1, "cohesive_energy_eV_per_atom": 6.07, "band_gap_eV": 0.0, "states_at_fermi_level_per_eV_per_atom": 0.37, "unenhanced_sommerfeld_coefficient_mJ_per_K2_per_mol_of_atoms": 0.87, "density_g_per_cm3": 4.83, "volume_Å3_per_atom": 10.4, "magnetic_order": "antiferromagnetic", "kind_of_order_is_decided_in_this_method": true, "net_moment_μB_per_formula_unit": 0.0, "dimensions_of_bonding": 3, "is_polar": false, "nearest_neighbours_Å": {"C–C": 1.53, "Cr–C": 2.03, "Sc–C": 2.4}, "neighbours": {"Sc": "6 C at 2.40 Å, 6 Cr at 2.94 Å and 6 Sc at 3.27 Å [ScC₆ octahedron, angles 86 to 94°]", "Cr": "6 C at 2.03 Å and 6 Sc at 2.94 Å", "C": "1 C at 1.53 Å, 3 Cr at 2.03 Å and 3 Sc at 2.40 Å"}, "shortest_distances_of_other_pairs_Å": {"Cr–Cr": 3.27}, "lowest_mixture_of_other_formulas": [{"formula": "Sc2Cr2C3", "space_group": "C2/m", "share_of_atoms": 0.875, "formation_energy_eV_per_atom": -0.442, "structure_is_by_analogy": true}, {"formula": "C", "share_of_atoms": 0.125}], "energy_above_that_mixture_meV_per_atom": 1}, "structure": {"cell": {"a": 3.266, "c": 9.007}, "sites": [["Sc", "2a", 0, 0, 0], ["Cr", "2c", "1/3", "2/3", 0.25], ["C", "4f", "1/3", "2/3", 0.6651]], "relaxed_in": "r²SCAN", "before_relaxation": {"source": "a calculated one from the Materials Project", "space_group": "Pmmn", "origin_choice": 2, "cell": {"a": 3.246, "b": 9.037, "c": 5.661}, "sites": [["Sc", "4e", 0.25, 0.0009, 0.2479], ["Cr", "2a", 0.25, 0.25, 0.9084], ["Cr", "2b", 0.25, 0.75, 0.5781], ["C", "4e", 0.25, 0.1645, 0.5819], ["C", "4e", 0.25, 0.6667, 0.9149]]}}, "notes_on_the_results": {"notes": ["The crystal's relaxation began in space group Pmmn with 16 atoms in the primitive cell, and ended within 0.03 Å of the higher symmetry of space group P6_3/mmc.", "The formation energy is relative to hcp Sc (ferromagnetic in r²SCAN, unlike the real metal; the moments lower it by about 40 meV per atom), antiferromagnetic bcc Cr and graphite.", "No other structure of this formula was found to lie lower.", "The relaxed crystal is itself among the listed phases, one from the Materials Project, and the Materials Project or the COD lists a sample in that entry's space group, which needn't be the relaxed crystal's."]}, "run_times": {"relaxation_and_ground_state": ["The learned potential PET-OMat, first guess at the structure, which DFT may not use (16 atoms): 9 s on 4 vCPUs (AMD EPYC).", "r²SCAN single point, 2 runs (16 atoms): 9 s (270 k-points, light settings) and 21 s (60 k-points, spin-polarised) on 4 vCPUs (AMD EPYC).", "r²SCAN single point, 24 runs (spin-polarised): from 8 s (16 atoms, 270 k-points, light settings) to 34 s (32 atoms, 135 k-points, light settings) on 16 vCPUs (AMD EPYC), summing to 6.5 min.", "r²SCAN relaxation, with its SCF unconverged (16 atoms, 240 k-points, spin-polarised, 2 steps): 3.6 min on 16 vCPUs (AMD EPYC).", "r²SCAN relaxation (16 atoms, 240 k-points, spin-polarised, 15 steps): 11 min on 16 vCPUs (AMD EPYC).", "r²SCAN relaxation, 8 runs: from 9 s (16 atoms, 240 k-points, 7 steps) to 2.3 min (32 atoms, 120 k-points, spin-polarised, 8 steps) on 16 vCPUs, summing to 8.6 min.", "r²SCAN single point with band energies (16 atoms, 528 k-points, bands at 390 k-points, spin-polarised): 33 s on 16 vCPUs (AMD EPYC).", "Together these used 8.1 vCPU-hours."]}}